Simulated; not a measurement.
{"formula": "SrFe2Si2", "space_group": "I4/mmm", "property": "relaxed structure and formation energy", "method": {"name": "r²SCAN", "program": "dft", "known_error": "On magnetic metals in our tests, it missed measured formation enthalpies by 0.08 eV per atom and volumes by 2% on average. Its competing phases and elements may have used any of our builds. Put on one zero, their energies agreed within 0.13 meV per atom in nine of ten, but about one magnetic run in fifty ended in another state."}, "notes": ["A learned potential took the relaxation's first steps, and DFT finished it. No distortion of lower symmetry was looked for, except any that an order of spins or orbitals brings, so the crystal may be unstable against one.", "The hull is built from a list of measured and predicted phases of these elements, in the same method. Most of those were relaxed by a learned potential and then loosely by DFT, which in a few left the potential's cell as it was.", "In our tests the cohesive energies of 22 transition metals missed by 0.4 eV per atom on average, and a compound carries its elements' errors in proportion.", "The states at the Fermi level are averaged over about 0.1 eV.", "r²SCAN puts the magnetic metals Cr, Fe and Co too low in energy beside many of their compounds, so one that has been made can seem unstable, most of all where that element is among its competing phases. In our tests, the formation energies of CoSb, Co₂P, Zr₂Co, HfCo₂, FeGe, FeSi and Cr₃Si lay about 0.1 to 0.2 eV per atom above measured ones, but those of Pt's alloys with Cr or Fe (CrPt₃, FePt, FePt₃ and Fe₃Pt) lay about as far below.", "r²SCAN can give a metal moments that are too large, or that the real one lacks, and can choose the wrong order."], "values": {"formation_energy_eV_per_atom": -0.253, "energy_above_hull_meV_per_atom": 108, "cohesive_energy_eV_per_atom": 4.35, "band_gap_eV": 0.0, "states_at_fermi_level_per_eV_per_atom": 0.34, "unenhanced_sommerfeld_coefficient_mJ_per_K2_per_mol_of_atoms": 0.81, "density_g_per_cm3": 4.77, "volume_Å3_per_atom": 17.77, "magnetic_order": "antiferromagnetic", "kind_of_order_is_decided_in_this_method": true, "net_moment_μB_per_formula_unit": 0.0, "dimensions_of_bonding": 3, "is_polar": false, "nearest_neighbours_Å": {"Fe–Si": 2.32, "Sr–Si": 3.31}, "neighbours": {"Sr": "8 Si at 3.31 Å and 8 Fe at 3.32 Å [2 more Si at 3.64 Å]", "Fe": "4 Si at 2.32 Å, 4 Fe at 2.92 Å and 4 Sr at 3.32 Å", "Si": "4 Fe at 2.32 Å, 1 Si at 3.11 Å and 4 Sr at 3.31 Å [1 more Sr at 3.64 Å]"}, "lowest_mixture_of_other_formulas": [{"formula": "Fe3Si", "space_group": "Pm-3n", "share_of_atoms": 0.4, "formation_energy_eV_per_atom": -0.217, "structure_is_from": "our own calculations"}, {"formula": "SrSi", "space_group": "Cmcm", "share_of_atoms": 0.4, "formation_energy_eV_per_atom": -0.547, "structure_is_from": "the Materials Project"}, {"formula": "FeSi", "space_group": "P2_13", "share_of_atoms": 0.2, "formation_energy_eV_per_atom": -0.276, "structure_is_from": "the Materials Project"}], "energy_above_that_mixture_meV_per_atom": 108}, "structure": {"cell": {"a": 4.136, "c": 10.387}, "sites": [["Sr", "2a", 0, 0, 0], ["Fe", "4d", 0, 0.5, 0.25], ["Si", "4e", 0, 0, 0.3503]], "relaxed_in": "r²SCAN", "before_relaxation": {"source": "a calculated one from the Open Quantum Materials Database", "space_group": "I4/mmm", "cell": {"a": 4.045, "c": 10.291}, "sites": [["Sr", "2a", 0, 0, 0], ["Fe", "4d", 0, 0.5, 0.25], ["Si", "4e", 0, 0, 0.3486]]}}, "notes_on_the_results": {"notes": ["The formation energy is relative to fcc Sr (ferromagnetic in r²SCAN, unlike the real metal; the moments lower that metal by about 8 meV per Sr atom), ferromagnetic bcc Fe and diamond Si.", "Another structure of this formula, one built by analogy with a form of SrCo₂Si₂, in space group I4/mmm too, with much the same sites but 3% smaller in volume, lies 5 meV per atom below the crystal. That structure has a formation energy of −0.258 eV per atom and 17.3 Å³ per atom, and is listed with 5 atoms in its primitive cell. On its own mesh of k-points, that structure's gap is zero in r²SCAN.", "The Fe₃Si in the mixture lies 15 meV per atom below a measured form, which is in space group Fm-3m (COD 9015475)."]}, "run_times": {"relaxation_and_ground_state": ["The learned potential PET-OMat, first guess at the structure, which DFT may not use (5 atoms): 7 s on 4 vCPUs (AMD EPYC).", "r²SCAN single point, 24 runs: from 7 s (5 atoms, 512 k-points, light settings) to 42 s (5 atoms, 1,568 k-points, spin-polarised) on 4 vCPUs (Intel Xeon), summing to 6.5 min.", "r²SCAN single point, 4 runs (spin-polarised): from 7 s (20 atoms, 128 k-points, light settings) to 21 s (20 atoms, 392 k-points) on 16 vCPUs, summing to 50 s.", "r²SCAN relaxation, 2 runs (5 atoms, 512 k-points, spin-polarised, 6 steps): 17 to 20 s each on 4 vCPUs (Intel Xeon).", "r²SCAN relaxation, 6 runs (spin-polarised): from 6 s (5 atoms, 972 k-points, 5 steps) to 34 s (10 atoms, 256 k-points, 8 steps) on 16 vCPUs, summing to 2.2 min.", "r²SCAN single point with band energies (5 atoms, 1,568 k-points, bands at 210 k-points, spin-polarised): 11 s on 16 vCPUs (AMD EPYC).", "Together these used 81 vCPU-minutes."]}}